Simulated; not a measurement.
{"formula": "Ga3AlP4", "space_group": "P-43m", "property": "phonon-limited carrier mobility", "of": {"carriers": "holes"}, "method": {"name": "Iterated Boltzmann equation with all phonons and electron–phonon matrix elements in PBEsol at the structure given, dipoles and quadrupoles included, on bands that our own script fitted to HSE06's, with spin–orbit coupling in the bands but not in the permittivities", "program": "ABINIT 10.8.3, and our DFT code for HSE06's bands", "known_error": "It leaves out defects, dopants and two-phonon scattering, and in our tests on ten mobilities it gave 0.7 to 3.2 times the measured value, and typically 1.7 times."}, "notes": ["The mobility is the ordered model's. Order can split the bands' edges, and scattering by disorder is left out, so the disordered alloy's may be several times lower.", "The remaining notes are on the crystal's structure and ground state.", "The gap in r²SCAN is typically 20 to 30% too narrow, by our tests."], "values": {"drift_mobility_300K_cm2_per_V_s": 200, "weighted_mobility_300K_cm2_per_V_s": 210, "diffusion_coefficient_300K_cm2_per_s": 5.2, "momentum_relaxation_time_300K_fs": 62, "acoustic_branches_share_of_resistance_to_nearest_5_percent": 30, "conductivity_mass_300K_in_electron_masses": 0.55, "density_of_states_mass_of_all_valleys_300K_in_electron_masses": 1.0, "effective_density_of_states_300K_1e19_per_cm3": 2.6, "modelled_seebeck_coefficient_at_1e18_per_cm3_300K_microvolt_per_K": 460, "modelled_highest_power_factor_300K_microwatt_per_cm_K2": 27, "electronic_permittivity": 8.7, "static_permittivity": 10.8, "highest_phonon_energy_meV": 56}, "structure": {"cell": {"a": 5.46}, "sites": [["Ga", "3c", 0, 0.5, 0.5], ["Al", "1a", 0, 0, 0], ["P", "4e", 0.25, 0.25, 0.25]], "relaxed_in": "r²SCAN", "starting_structure": "an ordered model of a disordered alloy, made by putting other elements into a structure from the Materials Project or the Crystallography Open Database and relaxing it with the learned potential PET-OMat"}, "ground_state": {"method": "r²SCAN", "program": "our DFT code", "energy_above_hull_meV_per_atom": 3, "magnetic_order": "none"}, "notes_on_the_results": {"notes": ["The holes lie in one valley at Γ. The band nearest the gap holds 88% of the holes, and the next bands hold the rest.", "The permittivities are PBEsol's, with its gap widened by 0.80 eV, as much as HSE06 widens it between PBEsol's edges. 1/ε∞ − 1/ε₀, together with the polar phonons' energy, sets how strongly those of long wavelength scatter. At shorter wavelengths the scattering keeps more of PBEsol's own screening.", "The Seebeck coefficient and the power factor are from a model with these carriers alone, in which the conductivity is a power of the energy, fitted to the Boltzmann equation's solution. The power factor is the highest within the doping that the model covers, at about 4 × 10¹⁹ per cm³. The model leaves out scattering by dopants, screening by their carriers, and phonon drag. In our tests on 19 samples of seven crystals, within the doping that it covers, the model gave 0.3 to 1.4 times the measured Seebeck coefficients, and typically 0.8 times. It gave 1.2 to 6 times four measured power factors. With a third as many wavevectors the power factor is 23% higher.", "With PBEsol's own bands (conductivity mass 0.56 mₑ) and electronic permittivity (10.1), the mobility would be about the same. With a third as many wavevectors for the carriers, the mobility is 5% higher."]}, "run_times": {"this_property": ["ABINIT, PBEsol search for band valleys with its ground state (8 atoms, bands with spin–orbit coupling): 19 min on 32 vCPUs (AMD EPYC).", "ABINIT, PBEsol DFPT electron–phonon coupling with its ground state and iterative Boltzmann mobilities (8 atoms, 3×3×3 q-mesh, k-meshes up to 36×36×36 near the band edge, bands with spin–orbit coupling): 1.8 h on 60 vCPUs (Intel Xeon)."]}}